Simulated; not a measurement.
{"formula": "Cs3CoCl5", "space_group": "I4/mcm", "property": "surface energy and band edges", "of": {"face": "(1 0 1)", "termination": "half a plane of Cl, with Cl at 0.11 Å and Cs at 1.24 Å beneath it as cut"}, "method": {"name": "r²SCAN+U+rVV10 (U = 2.3 eV on Co) on a slab, with HSE06 for the band edges that are marked so", "program": "dft", "known_error": "Magnets with a gap are untested, and on ten faces of other crystals ionisation energies were on average 0.8 eV too low in r²SCAN and 0.4 eV off in HSE06, and up to 1.7 and 1.1 too low. No slab in those tests had a U."}, "notes": ["The slab was started in the crystal's magnetic order, and no other was tried at the face.", "The band edges are the crystal's own, and leave out the face's states in the gap.", "The moments are sizes, for each element's outermost atoms, however deep those lie. Each is within a sphere whose radius is about 0.4 of its atom's shortest bond, so a change in that bond at the face changes the value by that alone.", "The cut leaves half of one plane on each side, and a face that ends in a whole plane can have very different values.", "The cut breaks 16.8 Cs–Cl (3.40 to 3.74 Å) bonds per nm², for the two new faces together.", "In the slab's middle, the orbitals that have a U started from the crystal's own filling. Near its faces they went on from a thinner slab's, which had started from that too. The free atoms were slightly shaken. The outer ions' other fillings weren't searched, and one may lie lower.", "The slab is bare and stoichiometric. A learned potential (PET-OMat) chose its cut and starting positions, from which r²SCAN+U+rVV10 relaxed it, with its middle held. A reconstruction may have been missed.", "The remaining notes are on the crystal's structure and ground state.", "In our tests on five chlorides and bromides, the gap in r²SCAN with a U was up to 1.5 eV too narrow.", "r²SCAN+U+rVV10 can choose the wrong magnetic order, or give one to a crystal that really has none."], "caution": "Some of these results are doubtful; see the notes after them.", "structure": {"cell": {"a": 9.081, "c": 14.465}, "sites": [["Cs", "4a", 0, 0, 0.25], ["Cs", "8h", 0.1609, 0.6609, 0], ["Co", "4b", 0, 0.5, 0.25], ["Cl", "4c", 0, 0, 0], ["Cl", "16l", 0.1429, 0.6429, 0.3423]], "relaxed_in": "r²SCAN+U+rVV10 (U = 2.3 eV on Co)", "starting_structure": "a measured one from the Crystallography Open Database", "slab": {"atoms": 108, "thickness_A": 23.1, "surface_cell": {"a": 9.67, "b": 16.08, "gamma": 94.1}}}, "values": {"surface_energy_J_per_m2": 0.27, "ionisation_energy_eV": 6.8, "electron_affinity_eV": 3.21, "ionisation_energy_hse06_eV": 7.33, "electron_affinity_hse06_eV": 2.68, "gap_at_face_eV": 2.64, "filled_surface_states_above_valence_top_eV": 0.83, "empty_surface_states_below_conduction_bottom_eV": 0.13, "tensile_surface_stress_averaged_over_directions_N_per_m": 0.1, "outer_atoms_move_out_from_slab_middle_A": {"Cl": -0.19}, "moment_within_spheres_of_topmost_atoms_μB": {"Co": 2.58}, "their_moment_within_spheres_in_the_crystal_μB": {"Co": 2.57}}, "ground_state": {"method": "r²SCAN+U+rVV10", "program": "dft", "energy_above_hull_meV_per_atom": 0, "magnetic_order": "ferromagnetic", "kind_of_order_is_decided_in_this_method": false}, "notes_on_the_results": {"notes": ["In HSE06 the crystal and the slab may have their open shells in different states, so its band edges are less sure.", "The remaining notes are on the crystal's structure and ground state.", "The magnetic order is undecided, since the lowest states are too close to rank with confidence.", "The gap depends on the order: in r²SCAN+U+rVV10 and on the same k-points, another state, with opposed spins and no net moment, has a gap that is 0.09 eV wider."]}, "run_times": {"this_property": ["The learned potential PET-OMat, first guess at the structure, which DFT may not use (18 atoms): 10 s on 4 vCPUs (AMD EPYC).", "The learned potential PET-OMat, screening and relaxations of candidate slabs, 3 runs (at most 96 atoms): from 58 s (1 face) to 4.8 min (13 faces) on 16 vCPUs, summing to 8.2 min.", "r²SCAN+U+rVV10 relaxation in a fixed cell, 11 runs (spin-polarised): from 40 s (18 atoms, 36 k-points, 4 steps) to 4.6 min (90 atoms, 4 k-points, cell with vacuum, 5 steps) on 16 vCPUs (AMD EPYC), summing to 22 min.", "r²SCAN+U+rVV10 single point, 16 runs (spin-polarised): from 13 s (18 atoms, 36 k-points) to 4.3 min (108 atoms, 6 k-points, cell with vacuum) on 16 vCPUs, summing to 24 min.", "r²SCAN+U+rVV10 single point with band energies, 4 runs (bands at 14 k-points, spin-polarised, cell with vacuum): from 3.6 min (54 atoms, 9 k-points) to 14 min (108 atoms, 6 k-points) on 16 vCPUs, summing to 32 min.", "r²SCAN+U+rVV10 single point with band energies, 2 runs (18 atoms, bands at 1 k-point, spin-polarised): 29 s (2×2×2 k-mesh) and 33 s (16 k-points) on 4 vCPUs (Intel Xeon).", "HSE06 single point with band energies (18 atoms, 2×2×2 k-mesh, bands at 1 k-point, spin-polarised): 29 s on 16 vCPUs (AMD EPYC).", "HSE06 single point, 2 runs (2 k-points, spin-polarised, cell with vacuum): 34 min (54 atoms) and 78 min (72 atoms) on 32 vCPUs.", "HSE06 single point, unfinished, 2 runs (36 atoms, 4 k-points, spin-polarised, cell with vacuum): 5.0 to 13 h each on 16 vCPUs (AMD EPYC).", "Together these used 363 vCPU-hours.", "These runs were for 4 cuts of its faces together."]}}